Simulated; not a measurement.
{"formula": "FeP2O7", "space_group": "P2_1", "property": "relaxed structure and formation energy", "method": {"name": "r²SCAN+U (U = 2.5 eV on Fe)", "program": "dft", "known_error": "On oxides and halides with a U in our tests, it missed measured formation enthalpies by 0.03 eV per atom and volumes by 1% on average. Its competing phases and elements may have used any of our builds. Put on one zero, their energies agreed within 0.13 meV per atom in nine of ten, but about one magnetic run in fifty ended in another state."}, "notes": ["A learned potential took the relaxation's first steps, and DFT finished it. No distortion of lower symmetry was looked for, except any that an order of spins or orbitals brings, so the crystal may be unstable against one.", "The hull is built from a list of measured and predicted phases of these elements, in the same method. Most of those were relaxed by a learned potential and then loosely by DFT, which in a few left the potential's cell as it was.", "The energies of the metals with a U, and of O₂, F₂ and Cl₂, each have a shift that is fitted to measured formation enthalpies.", "A label such as P1 counts that element's sites, in the structure's order.", "The formation energy is relative to Fe's fitted energy, black P (measured enthalpies usually start from red P or else from white P, which lies higher) and O₂'s fitted energy.", "In our tests on oxides, the gap in r²SCAN with a U missed measured ones by 0.5 eV on average, and was about as often too wide as too narrow.", "r²SCAN+U can choose the wrong magnetic order, or give one to a crystal that really has none."], "caution": "Some of these results are doubtful; see the notes after them.", "structure": {"cell": {"a": 4.979, "b": 8.231, "c": 6.852, "beta": 104.73}, "sites": [["Fe", "2a", 0.2161, 0, 0.2325], ["P", "2a", 0.2598, 0.7398, 0.6143], ["P", "2a", 0.3719, 0.3139, -0.0002], ["O", "2a", 0.0234, 0.6719, 0.6931], ["O", "2a", 0.1321, 0.4335, 0.966], ["O", "2a", 0.1464, 0.8441, 0.4321], ["O", "2a", 0.2809, 0.14, 0.0094], ["O", "2a", 0.4346, 0.8601, 0.7828], ["O", "2a", 0.4506, 0.6033, 0.583], ["O", "2a", 0.464, 0.8362, 0.1566]], "relaxed_in": "r²SCAN+U (U = 2.5 eV on Fe)", "before_relaxation": {"source": "a calculated one from the Alexandria database", "space_group": "P2_1", "cell": {"a": 5.023, "b": 8.33, "c": 6.988, "beta": 105.48}, "sites": [["Fe", "2a", 0.2108, 0, 0.2289], ["P", "2a", 0.2543, 0.7355, 0.6084], ["P", "2a", 0.3767, 0.3169, 0.007], ["O", "2a", 0.0139, 0.6692, 0.6802], ["O", "2a", 0.1406, 0.4384, 0.9715], ["O", "2a", 0.1553, 0.8352, 0.4225], ["O", "2a", 0.2742, 0.1454, 0.0113], ["O", "2a", 0.4268, 0.8584, 0.7751], ["O", "2a", 0.4462, 0.5966, 0.5873], ["O", "2a", 0.4552, 0.839, 0.1438]]}}, "values": {"formation_energy_eV_per_atom": -2.06, "energy_above_hull_meV_per_atom": 96, "band_gap_eV": 0.23, "gap_is_direct": false, "least_direct_gap_eV": 0.34, "density_g_per_cm3": 2.81, "volume_Å3_per_atom": 13.58, "magnetic_order": "antiferromagnetic", "kind_of_order_is_decided_in_this_method": true, "net_moment_μB_per_formula_unit": 0.0, "dimensions_of_bonding": 3, "is_polar": true, "nearest_neighbours_Å": {"P–O": 1.5, "Fe–O": 1.97}, "neighbours": {"Fe": "6 O at 1.97 to 2.01 Å [FeO₆ octahedron, angles 84 to 97°]", "P1 and P2": "4 O at 1.50 to 1.60 Å", "O1, O2, O3, O4, O6 and O7": "1 P at 1.50 to 1.52 Å and 1 Fe at 1.97 to 2.01 Å (P–O–Fe 132 to 156°)", "O5": "2 P at 1.60 Å (128° apart)"}, "lowest_mixture_of_other_formulas": [{"formula": "Fe4(P2O7)3", "space_group": "P2_1/c", "share_of_atoms": 0.517, "formation_energy_eV_per_atom": -2.243, "structure_is_from": "the Materials Project"}, {"formula": "FeP3O9", "space_group": "Cc", "share_of_atoms": 0.433, "formation_energy_eV_per_atom": -2.302, "structure_is_from": "the Materials Project"}, {"formula": "O2", "share_of_atoms": 0.05}], "energy_above_that_mixture_meV_per_atom": 96}, "notes_on_the_results": {"notes": ["Through its 6 O, Fe shares corners with 6 P. Through its 4 O, each P shares corners with 3 Fe and 1 P (P–O–P 128°).", "Another structure of this formula, one from the Materials Project in space group P2_1/c, lies 1 meV per atom above the crystal, which counts as a tie, and its volume is about 2% smaller.", "Occupations of the d shells' natural orbitals, out of 1 for each spin, with U = 2.5 eV on Fe: Fe, majority 0.99 × 4, 0.98 and minority 0.22, 0.21, 0.11, 0.08 × 2.", "The electrons with a U may settle in several states, and this is the lowest that a search found in this cell.", "The band gap is indirect, from the zone-boundary point k = (0, 0, 0.5) to the zone-boundary point k = (0.5, 0, −0.5). The least direct gap lies at the zone-boundary point k = (0.5, 0, −0.5). Here k is in the reciprocal axes of the conventional cell."]}, "run_times": {"relaxation_and_ground_state": ["The learned potential PET-OMat, first guess at the structure, which DFT may not use (20 atoms): 12 s on 4 vCPUs (AMD EPYC).", "r²SCAN+U single point, 5 runs (20 atoms, spin-polarised): from 20 s (20 k-points, light settings) to 37 s (36 k-points) on 4 vCPUs (AMD EPYC), summing to 2.2 min.", "r²SCAN+U single point, 33 runs: from 10 s (20 atoms, 120 k-points, light settings) to 2.9 min (40 atoms, 192 k-points, spin-polarised) on 16 vCPUs (AMD EPYC), summing to 22 min.", "r²SCAN+U search for the lowest filling of the orbitals, 2 runs (20 atoms, 12 k-points, spin-polarised, light settings): 22 to 45 s each on 4 vCPUs (AMD EPYC).", "r²SCAN+U relaxation, 5 runs (spin-polarised): from 58 s (20 atoms, 72 k-points, 9 steps) to 2.8 min (80 atoms, 24 k-points, 7 steps) on 16 vCPUs (AMD EPYC), summing to 8.9 min.", "r²SCAN+U single point with band energies, 2 runs (20 atoms, 144 k-points, spin-polarised): 49 s (bands at 30 k-points) and 74 s (bands at 270 k-points) on 16 vCPUs (AMD EPYC).", "Together these used 9.0 vCPU-hours."]}}